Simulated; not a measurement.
{"formula": "Sb2Se3", "space_group": "Pnma", "property": "point defect", "of": {"defect": "P on Sb's site", "site": ["Sb", "4c", 0.0302, 0.25, 0.1709]}, "method": {"name": "HSE06 supercell at one k-point, with the atoms relaxed from where r²SCAN+rVV10 left them after a search in PBEsol, and corrected for its size, with r²SCAN+rVV10's changes of energy in a larger supercell of 120 atoms", "program": "VASP 6.6.1, with our DFT code for the band gap and the permittivities, and pydefect 0.10.1 for the correction", "known_error": "This sort of defect wasn't checked systematically, but donors' levels deeper than 0.1 eV were 0.3 eV from measured ones on average, and anion vacancies' 0.5 eV; those tests had no larger supercell and no relaxation in the hybrid. This method failed a later check on impurities of many sorts, though it would have passed without the cases in Ge. It missed 11 of 52 measured levels, and we allowed at most a fifth. With each missed one put at a band edge, it was off by 17% of the gap on average, and a guess of mid-gap by 24%. That leaves out 54 more, which it hadn't settled or hadn't been run for. Of the 33 in hosts other than Ge it missed 2, and was off by 9%, against that guess's 24%."}, "notes": ["An electron that might trap itself beside it wasn't sought. Only the nearest neighbours are listed, so longer bonds may be left out. An element's sites are numbered in the order in which the structure lists them.", "The remaining notes are on the crystal's structure and ground state.", "Without spin–orbit coupling, a narrow gap in r²SCAN+rVV10 of a compound of Sb, Te, Hg or Tl can be too wide as well as too narrow."], "caution": "Some of these results are doubtful; see the notes after them.", "values": {"host_band_gap_eV": 1.45, "stable_charges": [2, 0, -2], "further_charges_may_be_stable": true, "transition_levels": [{"charges": "+2/0", "above_valence_band_eV": 0.3, "below_conduction_band_eV": 1.14}, {"charges": "0/-2", "above_valence_band_eV": 1.41, "below_conduction_band_eV": 0.04}]}, "structure": {"cell": {"a": 12.011, "b": 3.989, "c": 11.603}, "sites": [["Sb", "4c", 0.0302, 0.25, 0.1709], ["Sb", "4c", 0.3552, 0.25, 0.9615], ["Se", "4c", 0.0531, 0.25, 0.6287], ["Se", "4c", 0.2104, 0.25, 0.306], ["Se", "4c", 0.3721, 0.25, 0.5542]], "relaxed_in": "r²SCAN+rVV10", "starting_structure": "a measured one from the Crystallography Open Database"}, "ground_state": {"method": "r²SCAN+rVV10", "program": "our DFT code", "energy_above_hull_meV_per_atom": 0, "magnetic_order": "none"}, "notes_on_the_results": {"notes": ["Charges from +2 to −2 were calculated, in a supercell of 60 atoms whose images lie 11.6 Å apart. There, at one mean-value k-point, away from Γ, VASP relaxed 64 defect structures with PBEsol, and then, with r²SCAN+rVV10, the best at each charge that the defect held. A relaxation stops, often at its first step in the second functional, once it is predicted to gain under 4 meV more in the first or 8 meV in the second, and that gain is counted. One that runs out of steps may have up to 50 meV left. The size correction (after Kumagai and Oba) uses a static permittivity of 13 to 111 by axis. Each of two sites of Sb had its own search through the charges. The numbers here are for the site Sb1, on which the defect costs least in r²SCAN+rVV10, to within 0.1 eV, in mid-gap.", "VASP then relaxed the perfect cell and four of the defect's structures in HSE06, on the same lattice but without dispersion forces. The perfect cell's atoms moved by up to 0.05 Å, which gained 0.25 eV, and the defect's structures were given the same moves beforehand. The valence-band top is the perfect cell's highest level, moved by r²SCAN's step from its k-point to the true top. The gap of 1.45 eV is HSE06's by our DFT code on r²SCAN's structure, plus the 0.04 eV by which relaxing widened it at the cell's k-point. These values leave out spin–orbit coupling, which narrows the ground state's gap by 0.08 eV.", "With r²SCAN+rVV10, VASP also relaxed the states that are stable or nearly so in a larger supercell, of 120 atoms whose images lie 16.7 Å apart, and corrected them likewise. That changed their energies by +0.05 eV at +2, −0.02 eV at 0, +0.03 eV at −1 and +0.02 eV at −2. HSE06 wasn't run in that cell, and its energies at those charges are given the same changes.", "As the Fermi level rises through the gap, the defect's charge goes from +2 to 0, then −2. (+2/0) lies 0.30 eV above the valence-band top and 1.14 eV below the conduction-band bottom. It takes more than one electron at once, and there the charge +1 lies at most 0.30 eV higher (which is what a free hole adds to the charge of 0), so the size of any negative U isn't known. (0/−2) lies 1.41 eV above the valence-band top and 0.04 eV below the conduction-band bottom. It takes more than one electron at once (negative U), and there the charge −1 lies 0.20 eV higher.", "Counting from the valence-band top, the study from r²SCAN+rVV10's energies, in HSE06's gap of 1.41 eV on r²SCAN's structure, has (+2/0) at 0.14 eV; (0/−2) at 1.26 eV.", "At a charge of 0, it has 3 Se at 2.29 to 2.32 Å, where Sb had 3 Se at 2.63 to 2.66 Å, and lies 0.4 Å off the site. At a charge of −2, it has 2 Se at 2.25 Å, where Sb had 3 Se at 2.63 to 2.66 Å (of which 2 Se are now 3.48 to 3.68 Å away), and lies 1.2 Å off the site. At a charge of +2, it has 3 Se at 2.27 to 2.30 Å, where Sb had 3 Se at 2.63 to 2.66 Å, and lies 0.5 Å off the site, and one Se atom has moved 1.2 Å towards the defect's site, and two Se have formed a bond of 2.36 Å.", "The defect's own relaxation in HSE06 gained 0.13 eV at +2, 0.02 eV at 0, 0.04 eV at −1 and 0.06 eV at −2.", "The following capture's numbers are only for information, and aren't settled, since one of its two states isn't counted as stable. At a charge of −2 the defect can capture a hole from the valence-band top, which frees 1.21 eV. The atoms then rearrange, by 15.0 amu^½ Å in mass-weighted distance, and give 0.47 eV to phonons, so the emission peaks at 0.73 eV. Of that relaxation, 0.10 eV is the correction for the cell's size, mostly for the ions' polarisation beyond it. The motion and its forces are only those within the cell. An atom moves by 1.5 Å or more, so that distance is too long if a like site lies nearer. By the forces that set off that motion, the phonons' mean energy is 10 meV, and so the Huang–Rhys factor is 48. That makes the band 0.16 eV wide at half its height in the cold, and 0.37 eV at 300 K. The two states' parabolas cross 0.28 eV up, which is the classical barrier to capture without light. Any error in HSE06's gap passes into these energies. This capture is at the level (−1/−2), 1.21 eV above the valence-band top and 0.24 eV below the conduction-band bottom. That isn't among the levels above, since the state at a charge of −1 misses being stable by 0.20 eV where it comes nearest. In that state, with one unpaired electron and 53% of the atoms' spin on one P, it has 2 Se at 2.27 Å, where Sb had 3 Se at 2.63 to 2.66 Å (of which 1 Se is now 3.08 Å away), and lies 0.5 Å off the site.", "That near the conduction-band bottom, and at so high a charge, (0/−2) may not lie in the gap at all, given the error of the correction for the cell's size.", "The levels on the other site are only for information, and are from r²SCAN+rVV10's energies in the first supercell, counted from HSE06's valence-band top. On Sb2 it costs 0.02 eV more in mid-gap, and has no level in the gap.", "The functionals r²SCAN+rVV10, HSE06 and DD-RSH-CAM agree that this defect can turn positive (a donor level) or negative (an acceptor level), and that it is stable at a charge of +2, 0 and −2. A level counts here however deep it is, and needn't dope the crystal. Further charges may be stable in each. Of the levels that can be compared, (+2/0) differs most: r²SCAN+rVV10, HSE06 and DD-RSH-CAM put it 10%, 21% and 24% of the way up their gaps, and differ by 14% of the gap. These results aren't independent: each hybrid starts from r²SCAN+rVV10's structures and spins and tries no other charge, and r²SCAN+rVV10 takes HSE06's band edges.", "Across a series of dopants on Sb's site in this crystal, r²SCAN+rVV10, HSE06 and DD-RSH-CAM mostly agree on the trend of the levels that all three give as values. Among 8 dopants, 13 pairs of those levels have the same charges and lie at least 5% of the gap apart in some functional, and all three put 12 of these pairs in the same order. That leaves out any level that one of them doesn't settle, on which they may agree less. On whether a dopant can turn positive, negative, both or neither anywhere in the gap, they agree for 10 of the 10 whose stable charges all three give."]}, "run_times": {"this_property": ["Our DFT code, r²SCAN single point (20 atoms, 20 k-points): 16 s on 4 vCPUs (AMD EPYC).", "Our DFT code, r²SCAN single point (20 atoms, 84 k-points): 13 s on 16 vCPUs (AMD EPYC).", "Our DFT code, r²SCAN single point with band energies, 3 runs (20 atoms, 20 k-points): from 10 s (bands at 41 k-points) to 18 s (bands at 59 k-points) on 16 vCPUs (AMD EPYC), summing to 44 s.", "Our DFT code, r²SCAN single point with band energies (20 atoms, 32 k-points, bands at 4 k-points): 24 s on 4 vCPUs (AMD EPYC).", "Our DFT code, HSE06 single point with band energies (20 atoms, 32 k-points, bands at 4 k-points): 4.3 min on 32 vCPUs (AMD EPYC).", "Our DFT code, r²SCAN DFPT Γ-point phonons, permittivity and Born charges with their ground state (20 atoms, 40 k-points, 240-point k-mesh for the density and further k-points of its own for the field's response): 8.1 min on 16 vCPUs (AMD EPYC).", "Our DFT code, r²SCAN DFPT Γ-point phonons with their ground state (20 atoms, 162 k-points): 3.9 min on 16 vCPUs (AMD EPYC).", "pydefect, finite-size charge corrections, 69 runs: 2 to 5 s each on 4 vCPUs, summing to 3.0 min.", "Its runs, timed or not, include those on the perfect crystal, and the semilocal search for the defect's structures."]}}